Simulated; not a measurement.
{"formula": "Y2Pd2In", "space_group": "Cmmm", "property": "optical response and colour of a metal", "method": {"name": "r²SCAN", "program": "dft", "known_error": "In our tests on 21 metals, its reflectance near 633 nm missed the measured one by 4 percentage points in the median, but by 19 to 28 in copper, TiN and AuAl₂, and in an earlier test by 38 in VN."}, "notes": ["The spectrum is that of independent particles, without local fields or spin–orbit coupling. The free electrons' damping isn't calculated, but taken as 0.1 eV. The transitions between bands are smeared by 0.1 eV, and their lifetimes, which would smooth peaks and dips, are left out.", "A reflectance is a flat surface's at normal incidence, and the colour is that of its mirror reflection in daylight. They and ε are means over polarisations. The film is free-standing and has that mean ε, and the sunlight is AM1.5G. The sphere is far smaller than the wavelength, and a value for a range is a mean over photon energy. The dip is the lowest clear local minimum from 390 to 750 nm, and its place is only rough.", "The lowest plasmon is taken as the first energy at which ε₁ rises through zero with an ε₂ under 2, or under 5 if that zero is sharp. The strongest peak of energy loss can lie far higher. Over 8 eV ε₁ often grazes zero, so the plasmon can be many eV wide, and another zero could have counted. Its energy hasn't been tested against measurement."], "caution": "The crystal's structure or ground state is in some doubt; see the notes after the results.", "values": {"unscreened_plasma_energy_of_free_electrons_eV": 4.35, "least_unscreened_plasma_energy_over_polarisations_eV": 2.88, "polarisation_of_plasmon_and_onset": "along a", "lowest_plasmon_eV": 11.97, "interband_onset_eV": null, "reflectance_percent": {"450 nm": 42, "550 nm": 48, "633 nm": 56, "650 nm": 57}, "permittivity_at_633_nm": {"ε1": -4.9, "ε2": 14}, "dip_in_reflectance": {"wavelength_nm": 510, "reflectance_percent": 41}, "interband_ε2": {"0.5 eV": 60, "0.75 eV": 34, "1 eV": 21, "1.25 eV": 20, "1.5 eV": 22, "2 eV": 13, "3 eV": 12, "5 eV": 7.1}, "plasmonic_quality_−ε1/ε2_at_633_nm": 0.35, "colour_CIELAB": {"L*": 75, "a*": 6, "b*": 6, "C*": 9}, "sunlight_absorbed_by_an_opaque_piece_percent": 43, "daylight_through_a_10_nm_film_percent": 37, "width_of_hyperbolic_range_eV": 0.0, "absorption_of_a_small_sphere_in_water_um2_per_um3": {"400 to 700 nm": 20, "700 to 1350 nm": 6.3}, "mean_interband_ε2_from_800_to_2500_nm": 28}, "structure": {"cell": {"a": 4.134, "b": 14.85, "c": 3.668}, "sites": [["Y", "4i", 0, 0.1341, 0], ["Pd", "4j", 0, 0.3112, 0.5], ["In", "2c", 0.5, 0, 0.5]], "relaxed_in": "r²SCAN", "starting_structure": "a calculated one from the Alexandria database"}, "ground_state": {"method": "r²SCAN", "program": "dft", "energy_above_hull_meV_per_atom": 26, "magnetic_order": "none"}, "notes_on_the_results": {"notes": ["The free electrons' plasma energy is 4.35 eV (5.2 along a, 2.9 along b and 4.6 along c). The plasmon is given for light polarised along a, where the crystal conducts best. That polarisation's ε₁ first rises through zero at 2.72 eV, but with an ε₂ of 10 that is too damped to count as a plasmon. The lowest zero that is sharp, or has little loss, is the plasmon at 11.97 eV.", "For light polarised along a, the ε₂ of the transitions between bands is already over 1 at 0.3 eV, the lowest energy that is looked at, so no onset is given. A clear window, in which it stays under 1 just above the plasmon, is looked for only where the plasmon lies under 5 eV.", "At 633 nm, depending on the polarisation, it reflects 58% along a, 51% along b and 59% along c, a contrast of 8 points.", "The absorption of a small sphere of it in water has no strong, clear peak between 0.5 and 5 eV, but rises to 70 μm² per μm³ by 5 eV. The sphere's plasmon needs ε₁ near −3.5 and a small ε₂.", "From 2.31 eV to 3.94 eV, ε₁ is negative for one polarisation and positive for another, and that is the widest of several such stretches. But to count as hyperbolic it has to be larger in size than ε₂ in both, and no such range is 0.05 eV wide. Within that stretch it comes nearest at 3.28 eV, where ε is −1.4 + 10i along a, 2.8 + 12i along b and −2.5 + 11i along c.", "The remaining notes are on the crystal's structure and ground state.", "The crystal lies 26 meV per atom above another structure of this formula, one from the Materials Project in space group P4/mbm."]}, "run_times": {"this_property": ["r²SCAN single point with independent-particle optics (5 atoms, 576 k-points, 288-point k-mesh for the optics, 90 bands, k·p interpolation between the k-points): 77 s on 4 vCPUs (Intel Xeon)."]}}